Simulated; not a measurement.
{"what": "The least recoil energy that knocks F off a surface, as in sputtering and in the ion step of plasma atomic layer etching", "surface": "bare Al(111), then modified (added F: 4 in the cell, or 4.8 per nm²)", "kick": "It's given to the F atom, along the outward normal.", "series": "Other records change the material, its ending, the modifier, its coverage, the kicked atoms or the angle.", "method": "Born–Oppenheimer molecular dynamics in plane-wave PAW DFT, with r²SCAN in VASP, a cutoff of 400 eV and no dipole correction. It has a shifted 2×2 mesh, Gaussian smearing of 0.2 eV, whose free energy it follows, and the PAW files Al and F.", "search": "The kicked atoms are given one common velocity, and the rest start still, at 0 K. Velocity Verlet moves them on VASP's forces, with no thermostat and a time step that keeps each move under about 0.1 Å. As bonds stretch, the electrons are solved again from spin-polarised starts, and a lower state is taken. A trial near the threshold then goes back to about where that state became the lower. The energy that it still gains is added to the outward motion of the kicked atoms and their ligands. A trial ends once the leading atom has turned back, or has come clear, with whatever it carries, by 2.5 Å more than the covalent radii's sum and at least 4 Å, or by 0.8 Å less once it's over the whole slab and pulled by under 0.2 eV/Å. One that does neither in 1.6 ps or 700 steps, or that nears the slab's next image, counts as not leaving. One that is clear counts as leaving if it has energy to spare. That is its kinetic energy along the normal, less the binding that remains and the numerical drift of the total energy, of which a hot molecule, or one with atoms that weren't kicked, is charged only its rise's share. The binding comes from the slab and the fragment calculated apart, each neutral and as it stands. Kicks are tried until one that takes it off and one that doesn't lie within 6%. That assumes that a stronger kick never does less, which can fail where the atom runs into others or can take them with it. Where that seemed likely, a weaker kick was tried too.", "limits": "This is one site and one direction, and counts only the first flight. What leaves is taken to be neutral, and the electrons stay in their lowest state that was found. Their total spin is free to change, which a real flight may be too quick for, and would then cost more. There are no vibrations, which would spread the threshold, and no spin–orbit coupling, which would lower it for a heavy open-shell atom. It isn't the ion energy at which sputtering begins, since an ion passes on only part of its energy, and that has to be turned outwards.", "check_against_measurements": "Three thresholds in r²SCAN were checked against electron-beam damage. A threshold's largest part is the energy to free an atom, which was checked by 24 elements' cohesive energies, without zero-point or spin–orbit terms. In r²SCAN those are a mean of 0.36 eV (6%) off, and the differences between elements 0.51 eV (25%), of which 94% have the right sign. The three thresholds meet the marks that were set beforehand, but those differences miss theirs, of 20%, so a comparison between elemental solids is rough. Its bonds to other elements weren't checked.", "slab": "Al₆₀F₄, over 83 Å². The slab was cut from the bulk crystal, with 5 atomic layers. The lowest 2 are held at the bulk's places. The modified layer is the lowest, in r²SCAN+rVV10 in our DFT code, of those that learned potentials proposed after 6,416 trial structures. A plasma leaves a layer that is less ordered, and often thicker. Its lattice is r²SCAN+rVV10's, from our DFT code. Its free atoms were relaxed in r²SCAN in VASP, to a largest force of 0.04 eV/Å.", "threshold_in_r²SCAN": {"eV": 7.98, "between_eV": [7.718, 8.143], "found": "where the spare energy vanishes, by interpolation", "the_F_leaves_just_above_it_as": "F", "ratio_to_the_frozen_removal_energy": 1.13}, "the_kicked_atoms": {"about": "In r²SCAN, before the kick. Bonds are judged by distance, up to 1.25 times the covalent radii's sum, but none is counted between a compound's cations, and only one for an H on a non-metal. Bader's charges scatter by about 0.1 e between like atoms.", "kicked_mass_Da": 19.0, "depth_of_the_F_under_the_highest_atom_Å": 0.0, "bonds_to_the_rest_Å": {"F–Al": [1.63]}, "Bader_charges_e": {"the_kicked_F": -0.84, "mean_of_the_atoms_that_hold_it": {"Al": 2.51}}}, "frozen_removal_energy": {"about": "The energy to take the kicked atoms far away with every atom frozen, theirs and the slab's, as single points on the r²SCAN structure. The slab and the free atoms are each neutral, and each the lowest that a few starting spins led to. The other methods start from r²SCAN's electronic states, and only rVV10 has long-range dispersion. Nothing relaxes, so it's more than a desorption energy.", "eV": {"r²SCAN": 7.03, "r²SCAN+rVV10": 7.05, "PBEsol": 7.27, "RPBE": 6.76}, "the_methods": "agree that it costs energy", "spread_eV": 0.51, "spread_%_of_r²SCAN's": 7.2, "moments_in_r²SCAN_μB": {"free F": 1, "the slab that is left": 0.93}, "note": "The slab that is left has 0.9 μB in PBEsol and 0.9 μB in RPBE."}, "trials_in_r²SCAN": [{"kick_eV": 7.718, "outcome": "F comes clear, but would fall back", "after_fs": 74, "steps_calculated": 46, "highest_rise_Å": 3.16, "kinetic_energy_along_the_normal_eV": 0.61, "binding_that_remains_eV": 0.88, "spare_eV": -0.35, "gained_by_changes_of_spin_state_eV": 0.04, "drift_of_the_total_energy_%_of_the_kick": 1.0}, {"kick_eV": 8.143, "outcome": "F leaves", "after_fs": 63, "steps_calculated": 46, "highest_rise_Å": 3.2, "kinetic_energy_along_the_normal_eV": 1.2, "binding_that_remains_eV": 0.92, "spare_eV": 0.22, "gained_by_changes_of_spin_state_eV": 0.02, "drift_of_the_total_energy_%_of_the_kick": 0.7}, {"kick_eV": 10.14, "outcome": "F leaves", "after_fs": 41, "steps_calculated": 41, "highest_rise_Å": 2.95, "kinetic_energy_along_the_normal_eV": 3.54, "binding_that_remains_eV": 1.0, "spare_eV": 2.51, "gained_by_changes_of_spin_state_eV": 0.04, "drift_of_the_total_energy_%_of_the_kick": 0.2}], "the_slowest_flight_that_left": {"about": "In r²SCAN, after the kick of 8.143 eV. The rise, the kinetic energy and the pull are along the normal, for the centre of mass of the kicked atoms with any ligands that hung on them, less any that have broken away. Their moment is that within the PAW spheres, which hold only part of it.", "columns": ["fs", "rise_Å", "kinetic_energy_eV", "the_cell's_potential_energy_eV", "pull_back_eV_per_Å", "moment_μB"], "rows": [[6.19, 0.53, 6.21, 1.89, 4.73, 0.0], [13.65, 1.06, 3.98, 3.88, 3.58, 0.0], [21.34, 1.5, 2.62, 5.04, 2.6, 0.0], [32.72, 2.04, 1.8, 5.89, 1.03, 0.38], [46.11, 2.57, 1.41, 6.49, 0.4, 0.46], [58.33, 3.02, 1.24, 6.58, 0.24, 0.49]], "hardest_pull_eV_per_Å": 4.73, "at_a_rise_of_Å": 0.53, "as_F_comes_clear": {"angle_from_the_normal_deg": 2, "kinetic_energy_of_its_sideways_motion_eV": 0.0, "kinetic_energy_of_the_slab_eV": 0.47, "largest_move_of_an_atom_of_the_slab_Å": 0.57}}, "least_energy_of_a_particle_that_could_give_the_kick": {"about": "By the kinematics of one elastic head-on collision, from the r²SCAN threshold. They hold only for one direct hit from behind the atom, as by an electron that has crossed a thin foil, and aren't thresholds for a plasma's ions.", "an_ion_eV": {"He": 13.9, "Ne": 7.99, "Ar": 9.13, "Kr": 13.2, "Xe": 18.1}, "an_electron_keV": 65.0}, "tests_of_the_method": {"The frozen removal energy in r²SCAN on a shifted 4×4 mesh": {"eV": 7.03, "difference_eV": 0.0, "difference_%": 0.0}}, "structure": {"about": "In Å, with atoms counted from 0.", "cell": [[9.77, 0.0, 0.0], [-4.885, 8.461, 0.0], [0.0, 0.0, 27.8]], "symbols": ["Al", "Al", "Al", "Al", "Al", "Al", "Al", "Al", "Al", "Al", "Al", "Al", "Al", "Al", "Al", "Al", "Al", "Al", "Al", "Al", "Al", "Al", "Al", "Al", "Al", "Al", "Al", "Al", "Al", "Al", "Al", "Al", "Al", "Al", "Al", "Al", "Al", "Al", "Al", "Al", "Al", "Al", "Al", "Al", "Al", "Al", "Al", "Al", "Al", "Al", "Al", "Al", "Al", "Al", "Al", "Al", "Al", "Al", "Al", "Al", "F", "F", "F", "F"], "positions": [[-1.628, 2.82, 2.0], [-1.628, 5.64, 2.0], [-4.071, 7.051, 2.0], [0.814, 1.41, 2.0], [0.814, 4.23, 2.0], [3.256, 0.0, 2.0], [3.256, 2.82, 2.0], [3.256, 5.64, 2.0], [0.814, 7.051, 2.0], [5.699, 1.41, 2.0], [5.699, 4.23, 2.0], [8.141, 0.0, 2.0], [-0.814, 1.41, 4.303], [-0.814, 4.23, 4.303], [-3.256, 5.64, 4.303], [1.628, 0.0, 4.303], [1.628, 2.82, 4.303], [-0.814, 7.051, 4.303], [4.071, 1.41, 4.303], [4.071, 4.23, 4.303], [1.628, 5.64, 4.303], [6.513, 0.0, 4.303], [6.513, 2.82, 4.303], [4.071, 7.051, 4.303], [-0.011, -0.003, 6.701], [-0.012, 2.811, 6.716], [-2.446, 4.213, 6.688], [-2.448, 7.036, 6.682], [2.429, 1.4, 6.69], [-0.01, 5.636, 6.672], [4.885, -0.02, 6.694], [4.873, 2.802, 6.675], [2.436, 4.224, 6.658], [2.439, 7.039, 6.673], [7.33, 1.399, 6.687], [4.867, 5.624, 6.698], [-4.066, 7.026, 9.065], [0.82, 1.418, 9.058], [-1.652, 2.825, 9.078], [-1.641, 5.632, 9.06], [3.265, -0.003, 9.047], [0.815, 4.247, 9.05], [0.828, 7.016, 9.079], [5.711, 1.407, 9.061], [3.257, 2.833, 9.038], [3.232, 5.609, 9.114], [8.131, -0.036, 9.054], [5.695, 4.227, 9.14], [-4.121, 4.268, 14.34], [1.654, 0.029, 11.379], [-0.811, 1.398, 11.376], [-3.224, 2.796, 11.594], [-3.173, 5.712, 11.618], [1.611, 2.837, 11.357], [-0.797, 4.219, 11.352], [6.523, -0.004, 11.384], [4.034, 4.259, 11.525], [4.094, -1.374, 11.362], [4.097, 7.069, 11.35], [4.07, 1.457, 11.35], [-3.339, 2.911, 13.635], [-4.188, 4.259, 15.974], [-5.649, 4.312, 13.546], [-3.287, 5.6, 13.644]], "held_atoms": [0, 1, 2, 3, 4, 5, 6, 7, 8, 9, 10, 11, 12, 13, 14, 15, 16, 17, 18, 19, 20, 21, 22, 23], "kicked_atoms": [61], "direction_of_the_kick": [0, 0, 1], "moves_of_over_0.2_Å_by_the_end_of_the_trial_at_8.143_eV": {"Al 48": [0.0, 0.0, 0.57], "F 60": [-0.06, 0.09, 0.31], "F 61": [0.05, 0.01, 3.2], "F 62": [0.09, -0.02, 0.36], "F 63": [-0.07, -0.08, 0.27]}}, "run_times": ["r²SCAN relaxation in VASP (64 atoms): 868 s on 32 vCPUs (Intel Xeon).", "single point in VASP (r²SCAN), 7 runs (63 to 64 atoms): 184 to 1,218 s each on 32 vCPUs (AMD EPYC, Intel Xeon).", "single points of a free atom or molecule in VASP, in several spin states (r²SCAN) (1 atoms): 45 s on 16 vCPUs (AMD EPYC).", "a leg of a r²SCAN trajectory in VASP, 6 runs (64 atoms): 1,138 to 6,649 s each on 32 vCPUs (AMD EPYC).", "single points in VASP (r²SCAN, r²SCAN+rVV10, PBEsol, RPBE), 2 runs (63 to 64 atoms): 176 to 384 s each on 32 vCPUs (AMD EPYC, Intel Xeon).", "single points of a free atom or molecule in VASP, in several spin states (r²SCAN, r²SCAN+rVV10, PBEsol, RPBE) (1 atoms): 59 s on 16 vCPUs (AMD EPYC).", "r²SCAN single point in VASP, with Bader's charges by critic2 (64 atoms): 206 s on 32 vCPUs (Intel Xeon)."]}